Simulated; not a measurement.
{"formula": "Ca4PuH10", "space_group": "R-3m", "property": "magnetic ground state among collinear orders", "method": {"name": "r²SCAN", "program": "dft", "known_error": "On compounds of Ce, Yb and the actinides in our tests, it told rightly whether a magnet has a net moment or is an antiferromagnet in 29 of 41, and gave moments to 30 of 43 that have no magnetic order."}, "notes": ["The moments are spins alone, and a site's is that within a sphere whose radius is about 0.4 of its atom's shortest bond.", "The values with spin–orbit coupling rest on a further run, with no atom moved and the spins started along c. All the others leave it out. A small change in an actinide's spin doesn't show that the coupling matters little.", "A partly filled 5f shell has several states in r²SCAN, and a calculation can end in one that is up to 0.1 eV per atom above the lowest, with another gap and another ranking of the magnetic orders. In our tests, r²SCAN's volumes for metals with moments on plutonium ran from 6% too small to 10% too large.", "The moments on plutonium are the spins alone, without the orbital moment, which opposes the spin and is usually as large or larger. The real moments on plutonium, and their order, may be quite different, and in many such metals they vanish. With five 5f electrons plutonium's real moment is about 1 μB at most, and with six it is zero, so a larger spin here doesn't mean a larger real moment.", "r²SCAN can give a metal moments that are too large, or that the real one lacks, and can choose the wrong order."], "caution": "Some of these results are doubtful; see the notes after them.", "values": {"magnetic_order": "ferromagnetic", "kind_of_order_is_decided_in_this_method": false, "net_moment_μB_per_formula_unit": 5.96, "magnetisation_T": 0.35, "site_moments_μB": {"Pu": 4.47}, "spin_polarisation_at_fermi_level_percent": -12, "with_spin_orbit": {"sizes_of_spin_moments_μB": {"Pu": 4.28}, "net_spin_moment_μB_per_formula_unit": 5.77}, "without_it_on_the_same_k_points": {"sizes_of_spin_moments_μB": {"Pu": 4.47}, "net_spin_moment_μB_per_formula_unit": 5.97}, "list_of_orders": [{"order": "parallel spins", "energy_meV_per_magnetic_atom": 0}, {"order": "spins opposed in none of the Pu–Pu pairs at 3.80 Å, none at 6.58 Å and all at 15.87 Å", "energy_meV_per_magnetic_atom": 0.3}, {"order": "spins opposed in 1/3 of the Pu–Pu pairs at 3.80 Å, 2/3 at 6.58 Å and 1/6 at 15.87 Å", "energy_meV_per_magnetic_atom": 87}, {"order": "spins opposed in 2/3 of the Pu–Pu pairs at 3.80 Å, 1/3 at 6.58 Å and 1/3 at 15.87 Å", "energy_meV_per_magnetic_atom": 151}]}, "structure": {"cell": {"a": 3.798, "c": 47.14}, "sites": [["Ca", "6c", 0, 0, 0.2], ["Ca", "6c", 0, 0, 0.4001], ["Pu", "3a", 0, 0, 0], ["H", "6c", 0, 0, 0.0488], ["H", "6c", 0, 0, 0.1502], ["H", "6c", 0, 0, 0.2497], ["H", "6c", 0, 0, 0.3499], ["H", "6c", 0, 0, 0.4498]], "relaxed_in": "r²SCAN", "starting_structure": "a calculated one from the Alexandria database"}, "ground_state": {"method": "r²SCAN", "program": "dft", "energy_above_hull_meV_per_atom": 23}, "notes_on_the_results": {"notes": ["By their coarse meshes of k-points, the list's energies can be several meV off.", "The polarisation is averaged over about 0.1 eV, and is negative since it favours the minority spin.", "The magnetic order is undecided, since the lowest states are too close to rank with confidence. One of them has opposed spins and no net moment, and the values are for another.", "This is the lowest state found from six collinear starts. The list's distances and energies, per Pu, are from rougher runs with fewer k-points, on the structure relaxed from parallel spins. With the full k-points, and relaxed only where that promised a gain, the best other state lies 0.6 meV per Pu higher. The list leaves out further states, from +198 up.", "It isn't a half-metal: the minority spin has a gap of 0.67 eV, but the Fermi level lies 0.08 eV above it. DFT can miss strong correlation in the 5f bands of plutonium, so the real states at the Fermi level may be quite different.", "Spin–orbit coupling takes the ground state's density of states at the Fermi level from 0.04 to 0.09 per eV per atom."]}}